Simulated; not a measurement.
{"formula": "BaAgAlF6", "space_group": "P312", "property": "dielectric response", "method": {"name": "r²SCAN perturbation theory, at 0 K", "program": "dft"}, "notes": ["The indices and the reflectance, at normal incidence, hold well below the gap and above the vibrations, and the polarisability is by Clausius and Mossotti's relation. A single permittivity is a mean over directions, and the single index and the reflectance follow from the mean electronic permittivity. The principal indices are listed lowest first, and the birefringence is their spread.", "Tensors have x along a and y in the plane of a and b, and a Born tensor is that of the atom at its site's listed position, with a row for each direction of the field.", "The listed frequencies are harmonic, at Γ and transverse, with each degenerate set given once, and a negative one is imaginary. Stability away from Γ wasn't calculated.", "The remaining notes are on the crystal's structure and ground state.", "r²SCAN puts Cu's and Ag's filled d levels too high, so such a compound's gap is typically 1 to 2 eV too narrow, and can close."], "caution": "Some of these results are doubtful; see the notes after them.", "structure": {"cell": {"a": 5.731, "c": 5.139}, "sites": [["Ag", "1a", 0, 0, 0], ["Ba", "1d", "1/3", "2/3", 0.5], ["Al", "1e", "2/3", "1/3", 0], ["F", "6l", 0.4097, 0.0717, 0.7964]], "relaxed_in": "r²SCAN", "starting_structure": "a calculated one from the Alexandria database"}, "values": {"static_permittivity": null, "electronic_permittivity": 2.17, "ionic_permittivity": null, "refractive_index": 1.47, "principal_refractive_indices": [1.456, 1.481, 1.481], "birefringence": 0.025, "reflectance_below_the_gap": 0.037, "electronic_polarisability_Å3_per_formula_unit": 9.79, "static_permittivity_tensor": null, "electronic_permittivity_tensor": [[2.19, 0, 0], [0, 2.19, 0], [0, 0, 2.12]], "born_charges_e": [{"site": "Ag", "mean": 1.25, "tensor": [[1.44, 0, 0], [0, 1.44, 0], [0, 0, 0.86]]}, {"site": "Ba", "mean": 2.62, "tensor": [[2.56, 0, 0], [0, 2.56, 0], [0, 0, 2.74]]}, {"site": "Al", "mean": 2.91, "tensor": [[3.06, 0, 0], [0, 3.06, 0], [0, 0, 2.62]]}, {"site": "F", "mean": -1.13, "tensor": [[-1.12, -0.08, 0.09], [-0.07, -1.23, -0.37], [0.14, -0.36, -1.04]]}], "infrared_active_frequencies_cm-1": [-53, 72, 77, 102, 177, 192, 222, 317, 369, 370, 384, 549, 558], "permittivity_that_each_adds": null, "other_optical_frequencies_cm-1": [253, 350, 538], "highest_polar_longitudinal_frequency_cm-1": 641}, "ground_state": {"method": "r²SCAN", "program": "dft", "energy_above_hull_meV_per_atom": 62, "magnetic_order": "none"}, "notes_on_the_results": {"notes": ["The static permittivity is too unsure to count as a result. A vibration at Γ is imaginary, at 53i cm⁻¹, so in r²SCAN the crystal would distort, unless zero-point motion or heat holds it. The ions' response holds only at a minimum. Moving the atoms along the vibration at 53i cm⁻¹ would lower the space group to P3. From the electrons and the real vibrations alone, the static permittivity would be 6.92 in the plane of a and b and 5.04 along c, with a mean of 6.29. That leaves out a polar vibration that came out imaginary or at zero, so a real crystal's value may be far higher for a field along that vibration's dipole.", "The lowest optical vibration's kinetic energy is 67% F and 24% Ag, and the highest one's 61% Al and 39% F."], "on_the_method": {"known_error": "In our tests against measurements, in r²SCAN, electronic permittivities under 5, in transition metals' compounds, were typically 10% off (4 crystals)."}}, "run_times": {"this_property": ["r²SCAN DFPT Γ-point phonons, permittivity and Born charges with their ground state (9 atoms, 80 k-points, further k-points of its own for the field's response): 26 s on 16 vCPUs (AMD EPYC)."]}}